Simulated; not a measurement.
{"material": "amorphous Si₆₇La₁₉Al₁₄ oxide", "nominal_atomic_percent": {"Al": 4.94, "La": 6.7, "O": 64.73, "Si": 23.63}, "how_its_cells_were_made": "The learned potential PET-MAD-S 1.6 cooled 6 melts of about 102 atoms (starting temperature 3900 to 4100 K) at 86 to 91 K/ps, with its pressure corrected to DFT's, to 45% of their starting temperature, and then to 300 K in a few ps. VASP, in r²SCAN+rVV10 without spin, then relaxed each glass's atoms and volume at 0 K. Springs kept the hot anions from pairing. So fast a quench leaves more disorder than a real glass has, and the composition may really crystallise or unmix.", "cell": "Number 4 of 6. One cell's values scatter about the glass's.", "atoms_in_the_cell": {"Al": 5, "La": 7, "O": 66, "Si": 24}, "structure": {"method": "A learned potential's quench, last relaxed in r²SCAN+rVV10 by our DFT code.", "cubic_cell_side_angstrom": 11.314, "positions_angstrom": {"Al": [[7.35, 0.98, 0.39], [9.32, 7.1, 10.87], [8.38, 1.46, 8.86], [5.37, 2.4, 2.38], [2.1, 4.53, 5.39]], "La": [[2.47, 2.45, 11.02], [3.99, 10.46, 1.8], [5.08, 11.01, 9.5], [1.14, 5.48, 9.25], [5.1, 9.75, 5.75], [10.16, 2.97, 0.13], [1.02, 8.19, 1.35]], "O": [[7.59, 5.37, 7.96], [6.1, 2.8, 6.21], [4.57, 6.5, 0.35], [6.52, 4.42, 10.08], [5.08, 6.43, 2.96], [10.85, 7.34, 5.85], [6.74, 5.3, 1.21], [5.7, 10.14, 3.46], [1.24, 8.27, 8.24], [9.64, 4.46, 1.73], [3.26, 4.2, 9.46], [2.18, 4.35, 7.13], [3.43, 5.78, 4.89], [4.04, 2.45, 7.7], [3.21, 9.84, 4.63], [1.77, 10.13, 2.5], [9.01, 5.5, 10.22], [0.54, 3.6, 9.96], [0.45, 5.94, 2.39], [6.44, 0.93, 2.11], [10.81, 7.62, 10.01], [10.47, 10.69, 3.04], [8.33, 2.73, 5.0], [1.15, 3.52, 1.29], [3.73, 9.52, 7.96], [8.26, 7.38, 6.4], [6.43, 8.0, 1.36], [0.23, 10.16, 9.6], [9.0, 0.87, 1.15], [1.85, 0.75, 4.24], [3.3, 7.29, 9.42], [2.96, 7.14, 6.91], [9.84, 7.1, 1.25], [4.23, 1.12, 5.31], [6.06, 3.34, 3.64], [4.62, 5.09, 7.18], [8.7, 3.18, 9.14], [10.3, 10.13, 0.51], [2.66, 7.59, 2.9], [10.01, 0.7, 5.23], [3.86, 1.57, 2.77], [7.55, 2.8, 0.55], [9.58, 5.14, 6.26], [3.85, 0.5, 11.18], [2.9, 5.01, 2.47], [5.44, 8.57, 10.33], [9.68, 6.17, 3.82], [9.66, 0.68, 9.79], [8.29, 1.07, 7.16], [8.11, 10.18, 2.43], [7.01, 1.04, 9.91], [5.37, 7.45, 5.94], [0.56, 10.0, 5.01], [8.09, 8.3, 10.62], [0.51, 0.98, 11.24], [7.11, 5.08, 5.37], [1.67, 5.98, 0.22], [10.01, 8.89, 7.79], [9.36, 9.47, 5.27], [7.45, 0.32, 4.64], [6.62, 10.45, 0.22], [5.07, 3.25, 0.85], [2.77, 3.17, 4.65], [5.55, 0.34, 7.3], [3.13, 8.78, 0.26], [0.56, 5.06, 4.95]], "Si": [[1.84, 10.44, 4.1], [4.26, 6.39, 6.26], [10.55, 5.87, 5.17], [1.55, 5.04, 1.56], [6.45, 3.94, 0.32], [3.49, 6.3, 3.26], [10.41, 10.56, 4.66], [8.52, 1.23, 5.59], [7.97, 4.61, 9.33], [9.62, 8.27, 6.33], [2.85, 8.2, 8.11], [8.08, 5.75, 6.48], [3.6, 4.02, 7.91], [6.97, 11.06, 3.19], [9.48, 10.79, 1.77], [3.13, 1.71, 4.24], [5.02, 1.69, 6.63], [6.89, 3.52, 4.98], [6.78, 8.85, 0.01], [10.1, 5.84, 2.28], [10.82, 11.22, 10.6], [11.17, 8.77, 8.91], [4.06, 7.74, 10.77], [5.74, 6.53, 1.5]]}}, "density": {"method": "The volume that VASP's r²SCAN+rVV10 gave after the learned potential's quench.", "known_error": "It was 4% from the measured density (root mean square) in 45 oxide glasses and dense films.", "g_per_cm3": 3.25}, "thermal_conductivity": {"method": "Calculated by the harmonic theory of Allen and Feldman, in r²SCAN+rVV10 without spin, by our plane-wave PAW DFT code. That relaxed the cell's atoms again at its volume, to 0.003 eV/Å, and found its force constants by perturbation theory, at 500 eV and Γ. They were interpolated to 4×4×4 wavevectors, with the long-ranged forces of the Born charges. A mode's diffusivity sums its couplings to the others by the heat flux, and we gave that sum's delta function a Gaussian's standard deviation of 1.4 meV, which is four spacings of the lower half of the modes. The modes have Bose–Einstein statistics, and the structure is frozen at every temperature. Anharmonicity, the long free paths of sound waves, any electrons' heat and a film's interfaces are left out.", "known_error": "It usually reads low, and it failed its check on films. For about 55 bulk oxide glasses at room temperature, it gave a median 0.8 of the measured value, and 0.65 to 1.1 for eight in ten. About a quarter of those were measured as diffusivities, which we multiplied by our own heat capacities. For 19 oxide and nitride films the median was 0.8 too, but that range was 0.5 to 1.6, and it predicted the changes between one laboratory's films no better than assuming none. In–Zn and In–Ga–Zn oxides read 0.45 to 0.75, and no oxide of Hf or Zr could be checked. Other temperatures are nearly unchecked, and the cold values can be much lower still, as Si₃N₄'s was at 100 K.", "at_300_k_w_per_m_k": 0.732, "along_x_y_and_z_at_300_k_w_per_m_k": [0.63, 0.736, 0.831], "by_temperature_w_per_m_k": {"100 K": 0.358, "150 K": 0.501, "200 K": 0.604, "250 K": 0.678, "300 K": 0.732, "400 K": 0.806, "500 K": 0.852, "600 K": 0.881}}, "dielectric_response": {"method": "Perturbation theory in r²SCAN+rVV10 by our DFT code, on a shifted 2×2×2 mesh, with the ions' part from the harmonic modes at Γ. One soft mode can dominate that part in a cell.", "known_error": "These weren't themselves checked against measurements. In 356 oxide cells both constants were a median 2% above those of a method in VASP, whose static constant erred by about 25% against measured oxides. That one was 1.6 to 1.8 times too high for five of nine films with much La or Zr, and only 0.4 to 0.6 of the four highest measured constants, those of Nb₂O₅, SrTa₂O₆, LaLuO₃ and a bismuth borate.", "electronic_dielectric_constant": 2.61, "static_dielectric_constant": 7.41, "mean_born_charges_e": {"Al": 2.8, "La": 3.8, "O": -1.77, "Si": 3.18}}, "run_times": ["r²SCAN+rVV10 relaxation, perturbation theory with a field and Allen–Feldman sums in our DFT code (102 atoms): 533 s on 16 vCPUs (AMD EPYC)."]}